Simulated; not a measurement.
{"formula": "In0.631Al0.369P", "space_group": "F-43m", "property": "random alloy", "of": {"alloy": "In1-xAlxP", "x": 0.369}, "method": {"name": "r²SCAN+rVV10 on a special quasirandom cell of 130 atoms, at 0 K and without the entropy of mixing; the gap is HSE06's without spin–orbit coupling, self-consistent on one k-point, plus what a dense mesh adds in the end members, and with degenerate band edges averaged", "program": "The DFT code, and icet 4.0 for the arrangement", "known_error": "In our tests on 14 alloys of tetrahedral semiconductors, the gap (with spin–orbit coupling, where that was calculated) was on average 0.2 eV narrower than the measured one (mostly at low temperature); outside the nitrides the bowing was on average 0.1 eV off, and usually too small; and six alloys' interaction parameters lay on average 0.03 eV from those fitted to phase diagrams, usually above."}, "notes": ["The gap with spin–orbit coupling is HSE06's, less the 0.02 eV that the coupling takes from the end members' gaps in r²SCAN+rVV10, in proportion.", "The distances are means over each shared site's 4 nearest atoms.", "Our list of phases has no other structure of this formula, so none was compared."], "caution": "Some of these results are doubtful; see the notes after them.", "structure": {"cell": {"a": 5.724}, "sites": [[{"In": 0.631, "Al": 0.369}, "4a", 0, 0, 0], ["P", "4c", 0.25, 0.25, 0.25]], "relaxed_in": "r²SCAN+rVV10", "starting_structure": "one between the relaxed InP and AlP, both begun in the structure of InP, which is a measured one from the Crystallography Open Database"}, "values": {"band_gap_eV": 2.29, "band_gap_with_spin_orbit_eV": 2.27, "gap_type": null, "valence_top_at": "Γ", "conduction_bottom_at": "Γ", "gaps_to_the_conduction_edge_at_other_points_eV": {"X": 2.31}, "bowing_at_this_x_eV": 0.69, "end_members_gaps_in_this_structure_eV": {"InP": 1.42, "AlP": 2.28}, "mixing_energy_meV_per_atom": 9.9, "interaction_parameter_eV_per_shared_site": 0.085, "formation_energy_eV_per_atom": -0.482, "density_g_per_cm3": 4.01, "volume_Å3_per_atom": 23.45, "volume_above_vegards_law_percent": -0.4, "mean_nearest_neighbour_distances_Å": {"In–P": 2.54, "Al–P": 2.39}}, "ground_state": {"method": "r²SCAN+rVV10", "program": "dft", "energy_above_hull_meV_per_atom": 10}, "notes_on_the_results": {"notes": ["The direct and indirect gaps are too close to tell which is the smaller.", "The bowing is of the gap at Γ, which is 1.42 eV in InP and 4.20 in AlP.", "The structure is the supercell's average, in InP's symmetry, and the atoms lie up to 0.24 Å from its sites. A learned potential took the relaxation's first steps, and DFT finished it.", "The formation energy is relative to fcc In, fcc Al and black P (measured enthalpies start from red P or else from white P, which lies higher)."]}, "run_times": {"this_property": ["r²SCAN+rVV10 single point, 6 runs (2 atoms): from 2 s (9×9×9 k-mesh) to 16 s (520 k-points) on 4 vCPUs, summing to 38 s.", "r²SCAN+rVV10 relaxation, 2 runs (2 atoms, 6×6×6 k-mesh, 4 steps): 4 to 5 s each on 4 vCPUs.", "r²SCAN+rVV10 relaxation (130 atoms, 2×2×2 k-mesh, 4 steps): 11 min on 16 vCPUs (AMD EPYC).", "r²SCAN+rVV10 single point with band energies, 8 runs (2 atoms): from 2 s (6×6×6 k-mesh, bands at 45 k-points) to 10 s (65 k-points, bands at 5 k-points) on 4 vCPUs, summing to 31 s.", "r²SCAN+rVV10 single point with band energies (130 atoms, 1 k-point, bands at 8 k-points): 6.3 min on 16 vCPUs (AMD EPYC).", "The learned potential PET-MAD, first guess at the structure, which DFT may not use (2 atoms): 13 s on 4 vCPUs (AMD EPYC).", "The learned potential PET-MAD, relaxations of the shaken end members, with the choice of their supercell (130 atoms): 2.2 min on 4 vCPUs (AMD EPYC).", "HSE06 single point with band energies, 4 runs (2 atoms, bands at 5 k-points): from 6 s (6×6×6 k-mesh) to 23 s (65 k-points) on 16 vCPUs, summing to 62 s.", "icet and the learned potential PET-MAD, search for a special quasirandom structure, and its relaxation to start DFT from (130 atoms): 70 s on 4 vCPUs (AMD EPYC).", "r²SCAN+rVV10+SOC single point with band energies, 2 runs (2 atoms, 65 k-points, bands at 5 k-points): 14 to 19 s each on 4 vCPUs (Intel Xeon).", "HSE06 single point with unfolded bands (130 atoms, 1 k-point, bands at 3 k-points): 14 min on 32 vCPUs (AMD EPYC).", "Together these used 12 vCPU-hours.", "Its runs, timed or not, include those on its pure end members."]}}